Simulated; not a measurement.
{"formula": "Sr2Mg4AlSn3", "space_group": "P-4m2", "property": "orbital make-up of the electronic states", "method": {"name": "r²SCAN, with Löwdin's projections of the states", "program": "our DFT code", "known_error": "In our tests on 61 crystals, our DFT code and VASP agreed within 0.05 eV on a centre and 1 point on a share nine times in ten, but another choice of orbitals often changes a share by 10 to 60% of itself, and typically moves a centre by 0.1 eV, or by 0.3 for an early metal's d and 0.7 for a metal's p."}, "notes": ["Our DFT code projects the states on free atoms' orbitals, made orthogonal by Löwdin's method, and our own script averages over energy, so counts and shares are approximate.", "A shell's centre is the mean energy of the middle 80% of its filled states, over all its element's atoms, and its marks are the means around their 10% and 90% points. Its count includes its share of the bonds, so a formally empty shell has one too.", "Energies are from the Fermi level, and states are counted down to −17 eV. A shell may have gaps between its marks, so its centre is a mean and needn't be a level. Weight in a distant band can pull a mark far out, and the centre too.", "Densities of states are of both spins, and are converged to about 5%, except beside narrow peaks and in dips. Those at the Fermi level are averaged over about 0.1 eV, so beside a steep edge they take in its tail.", "The rest of the states lies in shells that aren't named, such as most elements' outer s, or in no orbital, as between the atoms. Most metals' empty p shells aren't projected on, so their neighbours' counts and shares take in part of that weight.", "The empty d shell of Sr is projected on for the shares, and not for the counts.", "The d shell of Sr is wide enough to take in part of the neighbours' states, so its weight at the Fermi level can be too high.", "These states are calculated without spin–orbit coupling, which would split Sn 5p."], "structure": {"cell": {"a": 4.691, "c": 12.323}, "sites": [["Sr", "2g", 0, 0.5, 0.2544], ["Mg", "1a", 0, 0, 0], ["Mg", "1b", 0.5, 0.5, 0], ["Mg", "2g", 0, 0.5, 0.6341], ["Al", "1c", 0.5, 0.5, 0.5], ["Sn", "1d", 0, 0, 0.5], ["Sn", "2g", 0, 0.5, 0.8598]], "relaxed_in": "r²SCAN", "starting_structure": "a calculated one from the Alexandria database"}, "values": {"filled_shells": {"Al 3p": {"electrons_per_atom": 2.8, "centre_eV": -2.05, "lower_mark_eV": -6.2, "upper_mark_eV": -0.5}, "Sn 5s": {"electrons_per_atom": 1.7, "centre_eV": -7.37, "lower_mark_eV": -8.4, "upper_mark_eV": -3.7}, "Sn 5p": {"electrons_per_atom": 4.2, "centre_eV": -2.05, "lower_mark_eV": -4.1, "upper_mark_eV": -0.6}}, "states_at_the_fermi_level_per_eV_per_atom": 0.27, "mean_states_per_eV_per_atom_in_ranges_from_the_fermi_level": {"−1.5 to 0 eV": 0.49, "−0.3 to 0 eV": 0.27, "0 to 0.3 eV": 0.26, "0 to 1.5 eV": 0.25}, "shares_at_the_fermi_level_percent": {"Sn 5p": 52, "Sr 4d": 17, "Al 3p": 15, "Sn 5s": 2, "the rest": 13}, "states_at_the_fermi_level_per_eV_per_atom_of_its_element": {"Sr 4d": 0.23, "Al 3p": 0.41, "Sn 5s": 0.022, "Sn 5p": 0.47}}, "ground_state": {"method": "r²SCAN", "program": "our DFT code", "energy_above_hull_meV_per_atom": 57, "magnetic_order": "none"}, "notes_on_the_results": {"notes": ["Within 1.5 eV of the Fermi level the density of states, per eV and atom and averaged over about 0.1 eV, is highest (0.73) at −1.10 eV. It stays above half of that from −2.68 to −0.38 eV, which reaches beyond those 1.5 eV. Within 1.5 eV of the Fermi level it is lowest (0.010) at +0.60 eV."]}, "run_times": {"this_property": ["Our DFT code, r²SCAN single point with density of states, 2 runs (10 atoms, 192 k-points, 1,176-point k-mesh for the density of states): 29 to 33 s each on 16 vCPUs (AMD EPYC).", "Of these, the runs added for the analysis of the shells (methods run: r²SCAN) used 8.8 vCPU-minutes.", "Of these, the runs added for the analysis of the Fermi level (methods run: r²SCAN) used 7.7 vCPU-minutes.", "A calculation may also rest on runs that weren't added for it."]}}